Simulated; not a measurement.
{"formula": "K4ZnAs2", "space_group": "R-3m", "property": "point defect", "of": {"defect": "Al on Zn's site"}, "method": {"name": "r²SCAN+rVV10 supercell at one k-point, searched from several starting structures in PBEsol, corrected for its size, and set against HSE06's band edges", "program": "VASP 6.6.1, with our DFT code for the band edges and the permittivity, and pydefect 0.10.1 for the correction"}, "notes": ["Charges from +1 to −1 were calculated, in a supercell of 56 atoms whose images lie 11.4 Å apart. There, at one mean-value k-point, away from Γ, VASP relaxed eight defect structures with PBEsol, and then, with r²SCAN+rVV10, the best at each charge that the defect held. A relaxation stops, often at its first step in the second functional, once it is predicted to gain under 4 meV more in the first or 8 meV in the second, and that gain is counted. One that runs out of steps may have up to 50 meV left. The size correction (after Kumagai and Oba) uses a static permittivity of 6.4 to 10.3 by axis.", "Only the nearest neighbours are listed, so longer bonds may be left out.", "The remaining notes are on the crystal's structure and ground state.", "The gap in r²SCAN+rVV10 is typically 20 to 30% too narrow, by our tests."], "caution": "Some of these results are doubtful; see the notes after them.", "structure": {"cell": {"a": 5.69, "c": 26.706}, "sites": [["K", "6c", 0, 0, 0.2085], ["K", "6c", 0, 0, 0.3829], ["Zn", "3a", 0, 0, 0], ["As", "6c", 0, 0, 0.0854]], "relaxed_in": "r²SCAN+rVV10", "starting_structure": "a measured one from the Crystallography Open Database"}, "values": {"host_band_gap_eV": 1.43, "stable_charges": [1, 0], "further_charges_may_be_stable": true, "transition_levels": [{"charges": "+1/0", "above_valence_band_eV": null, "below_conduction_band_eV": null}], "formation_energy_with_fermi_level_at_valence_band_top_eV": {"+1": -0.14, "0": null, "-1": 2.73}, "formation_energy_with_fermi_level_in_mid_gap_eV": 0.58, "growth_for_these_energies": {"favours_the_defect": "most", "chemical_potentials_from_elements_at_0_K_eV": {"Al": -0.26, "Zn": -0.1}, "in_equilibrium_with": ["solid KZn₁₃ from the Materials Project", "solid K₆AlAs₃ (structure by analogy)", "solid K₃AlAs₂ from the Materials Project"]}}, "ground_state": {"method": "r²SCAN+rVV10", "program": "our DFT code", "energy_above_hull_meV_per_atom": 0, "magnetic_order": "none"}, "notes_on_the_results": {"notes": ["Aligned by the mean electrostatic potential, HSE06's valence-band top lies 0.21 eV below r²SCAN+rVV10's, and its conduction-band bottom 0.13 eV above r²SCAN+rVV10's, whose gap is 1.09 eV with the supercell's settings. Unless it is said below, a deep level stays put while those edges move, so its depth changes by that edge's shift.", "The level (+1/0) isn't settled: at a charge of 0, the search for a trapped electron found only one that has at most a quarter of its orbital on any one atom, and whose depth this method can't give. Such a carrier can still be a small polaron that one atom shares with its neighbours. By r²SCAN or r²SCAN+rVV10, with the self-interaction taken out, most that we examined had over two thirds of their orbital on seven atoms. It isn't known whether the defect can turn negative.", "At a charge of +1, it has 2 As at 2.26 Å, where Zn had 2 As at 2.28 Å.", "At a charge of −1 it or the atoms near it can rearrange, but the best such structure that was found misses being stable by 0.07 eV where it comes nearest: it has 2 As at 2.41 Å, where Zn had 2 As at 2.28 Å, and lies 0.8 Å off the site.", "These further numbers aren't settled. A state at a charge of 0 isn't counted, since a carrier might trap itself more deeply. If it is counted, then by r²SCAN+rVV10's own states, at +1, 0 and −1, (+1/0) lies 0.39 eV below the conduction-band bottom. At a charge of 0 the search for a trapped electron found one that is bound by 0.76 eV, but only 22% of it lies on its leading atom. The distortion that traps the electron costs 0.62 eV, so that its light would peak at 0.05 eV.", "These numbers aren't settled, and are only for information. With the Fermi level at the valence-band top, the formation energy came out at 1.23 eV or less at a charge of 0. A bound isn't a run's energy, but that of the next charge with a weakly bound carrier added.", "With the Fermi level less than 0.14 eV above the valence-band top its energy is below zero, so it would form until it had pushed the Fermi level back."], "on_the_method": {"known_error": "Twenty donors' levels were 0.15 eV from measured ones on average, but the seven deeper than 0.1 eV were 0.4 off and the worst 1.4; formation energies were 0.5 eV off for Schottky and Frenkel pairs, nearly all in halides, and a like calculation of neutral oxygen vacancies was 0.8 eV off."}}, "run_times": {"this_property": ["Our DFT code, r²SCAN single point, 2 runs (7 atoms): 5 s (32 k-points) and 8 s (196 k-points) on 4 vCPUs (AMD EPYC).", "Our DFT code, r²SCAN single point with band energies, 3 runs (7 atoms, 32 k-points): from 6 s (bands at 12 k-points) to 10 s (bands at 47 k-points) on 4 vCPUs (AMD EPYC), summing to 23 s.", "Our DFT code, HSE06 single point (7 atoms, 64 k-points): 46 s on 16 vCPUs (AMD EPYC).", "Our DFT code, r²SCAN single point with band energies (7 atoms, 108 k-points, bands at 4 k-points): 6 s on 4 vCPUs (AMD EPYC).", "Our DFT code, r²SCAN DFPT Γ-point phonons, permittivity and Born charges with their ground state (7 atoms, 108 k-points, further k-points of its own for the field's response): 30 s on 16 vCPUs (AMD EPYC).", "pydefect, finite-size charge corrections, 12 runs: 2 to 4 s each on 4 vCPUs (Intel Xeon), summing to 29 s.", "Its runs, timed or not, include those on the perfect crystal, and any on an element, but not those behind its hull of competing phases."]}}